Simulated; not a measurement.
{"formula": "MnAl2I2Br6", "space_group": "C2/m", "property": "relaxed structure and formation energy", "method": {"name": "r²SCAN+U+rVV10 (U = 1.7 eV on Mn)", "program": "dft", "known_error": "On oxides and halides with a U in our tests, it missed measured formation enthalpies by 0.03 eV per atom and volumes by 2% on average. Its competing phases and elements may have used any of our builds. Put on one zero, their energies agreed within 0.13 meV per atom in nine of ten, but about one magnetic run in fifty ended in another state."}, "notes": ["The values with spin–orbit coupling rest on a further run, with no atom moved and the spins started along c. All the others leave it out.", "The hull is built from a list of measured and predicted phases of these elements, in the same method. Most of those were relaxed by a learned potential and then loosely by DFT, which in a few left the potential's cell as it was.", "The energies of the metals with a U, and of O₂, F₂ and Cl₂, each have a shift that is fitted to measured formation enthalpies.", "A label such as Br1 counts that element's sites, in the structure's order.", "Our list of phases has no other structure of this formula, so none was compared.", "Its gap is called direct or indirect in the zone of the magnetic cell, which is twice as large as the crystal's primitive cell and folds its bands.", "In our tests on five chlorides and bromides, the gap in r²SCAN with a U was up to 1.5 eV too narrow.", "With spin–orbit coupling a gap in r²SCAN+U+rVV10 is usually too narrow, so it needn't be nearer the real one than the gap without.", "r²SCAN+U+rVV10 can choose the wrong magnetic order, or give one to a crystal that really has none."], "caution": "Some of these results are doubtful; see the notes after them.", "structure": {"cell": {"a": 13.672, "b": 8.251, "c": 6.596, "beta": 92.17}, "sites": [["Mn", "2a", 0, 0, 0], ["Al", "4i", 0.1744, 0, 0.637], ["I", "4i", 0.1811, 0, 0.2523], ["Br", "4i", 0.3324, 0, 0.7545], ["Br", "8j", 0.0833, 0.2193, 0.7567]], "relaxed_in": "r²SCAN+U+rVV10 (U = 1.7 eV on Mn)", "before_relaxation": {"source": "a calculated one from the Open Quantum Materials Database", "space_group": "C2/m", "cell": {"a": 12.655, "b": 10.396, "c": 6.691, "beta": 93.25}, "sites": [["Mn", "2a", 0, 0, 0], ["Al", "4i", 0.1939, 0, 0.6548], ["I", "4i", 0.1938, 0, 0.2711], ["Br", "4i", 0.3673, 0, 0.767], ["Br", "8j", 0.0968, 0.1752, 0.7777]]}}, "values": {"formation_energy_eV_per_atom": -1.116, "energy_above_hull_meV_per_atom": 21, "band_gap_eV": 3.78, "gap_is_direct": false, "least_direct_gap_eV": 3.79, "density_g_per_cm3": 3.76, "volume_Å3_per_atom": 33.8, "magnetic_order": "antiferromagnetic", "kind_of_order_is_decided_in_this_method": true, "net_moment_μB_per_formula_unit": 0.0, "formation_energy_with_spin_orbit_eV_per_atom": -1.108, "band_gap_with_spin_orbit_eV": 3.62, "dimensions_of_bonding": 1, "is_polar": false, "nearest_neighbours_Å": {"Al–Br": 2.27, "Al–I": 2.54, "Mn–Br": 2.7}, "neighbours": {"Mn": "4 Br at 2.70 Å and 2 I at 2.93 Å [MnBr₄I₂ octahedron, angles 84 to 96°]", "Al": "3 Br (1 at 2.27 and 2 at 2.35 Å) and 1 I at 2.54 Å [AlBr₃I tetrahedron, angles 101 to 113°]", "I": "1 Al at 2.54 Å and 1 Mn at 2.93 Å (Al–I–Mn 120°)", "Br1": "1 Al at 2.27 Å", "Br2": "1 Al at 2.35 Å and 1 Mn at 2.70 Å (Al–Br–Mn 86°)"}, "shortest_distances_of_other_pairs_Å": {"Mn–Al": 3.44}, "lowest_mixture_of_other_formulas": [{"formula": "AlBr3", "space_group": "C2/m", "share_of_atoms": 0.727, "formation_energy_eV_per_atom": -1.246, "structure_is_by_analogy": true}, {"formula": "MnI2", "space_group": "P-3m1", "share_of_atoms": 0.273, "formation_energy_eV_per_atom": -0.848, "structure_is_from": "the Materials Project"}], "energy_above_that_mixture_meV_per_atom": 21}, "notes_on_the_results": {"notes": ["DFT reaches this structure both by itself and after a learned potential has taken the relaxation's first steps. No distortion of lower symmetry was looked for, except any that an order of spins or orbitals brings, so the crystal may be unstable against one.", "The lowest orders that were compared lie within 1 meV per magnetic atom of each other, so in this method the crystal would order only below about 10 K, if at all, unless other pairs of spins couple more strongly.", "The crystal's relaxation moved far from the starting structure.", "Through its 2 I and 4 Br, Mn shares edges with 2 Al, and corners with 2 Al. Through its 1 I and 3 Br, Al shares an edge with 1 Mn, and a corner with 1 Mn.", "The strongest bonds, judged by their lengths, form chains, and the shortest contact between those is I–Br at 3.97 Å.", "The formation energy is relative to Mn's fitted energy, fcc Al, solid I₂ and solid Br₂.", "The AlBr₃ in the mixture lies 26 meV per atom below a measured form, which is in space group P2_1/c (COD 1557154).", "Occupations of the d shells' natural orbitals, out of 1 for each spin, with U = 1.7 eV on Mn: Mn, majority 1.00 × 5 and minority 0.10 × 2, 0.02 × 3."]}, "run_times": {"relaxation_and_ground_state": ["The learned potential PET-OMat, first guess at the structure, which DFT may not use (11 atoms): 15 s on 4 vCPUs (AMD EPYC).", "r²SCAN+U+rVV10 single point, 5 runs (11 atoms, spin-polarised): from 17 s to 24 s (both of those: 24 k-points) on 4 vCPUs (Intel Xeon), summing to 94 s.", "r²SCAN+U+rVV10 single point, 10 runs (spin-polarised, light settings): from 4 s (11 atoms, 48 k-points) to 25 s (22 atoms, 32 k-points) on 16 vCPUs, summing to 2.4 min.", "r²SCAN+U+rVV10 relaxation, 6 runs (spin-polarised): from 8 s (11 atoms, 18 k-points, 2 steps) to 24 s (22 atoms, 48 k-points, 2 steps) on 16 vCPUs, summing to 89 s.", "r²SCAN+U+rVV10 single point with band energies, 3 runs (22 atoms, spin-polarised): from 7 s (12 k-points, bands at 10 k-points) to 72 s (48 k-points, bands at 58 k-points) on 16 vCPUs, summing to 1.9 min.", "r²SCAN+U+rVV10+SOC single point with band energies, 2 runs (22 atoms, 12 k-points): 54 s (bands at 10 k-points) and 99 s (with a search for the band edges over many further k-points) on 16 vCPUs (Intel Xeon).", "Together these used 2.3 vCPU-hours."]}}